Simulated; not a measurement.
{"formula": "CrFe2Ir", "space_group": "I-4m2", "property": "Mössbauer parameters", "of": {"nucleus": "193Ir"}, "method": {"name": "r²SCAN", "program": "dft", "known_error": "These runs use the DFT code's usual PAW data, as the ground state did."}, "notes": ["The hyperfine field rests on the calculated magnetic order, leaves out its orbital and dipolar parts, which can be as large, and isn't given as a value. It has hardly been tested at this nucleus, and may be several times off.", "Spin–orbit coupling is left out, which can move the gradients at and beside Ir. In our tests it moved some heavy elements' by next to nothing, and Bi's in Bi₂Se₃ by over half.", "The gradients are those of the magnetic state, whose order, uneven filling of the orbitals or slight distortion can give a site a gradient or an asymmetry that the structure's symmetry forbids.", "The remaining notes are on the crystal's structure and ground state.", "r²SCAN puts the magnetic metals Cr, Fe and Co too low in energy beside many of their compounds, so one that has been made can seem unstable, most of all where that element is among its competing phases.", "r²SCAN can give a metal moments that are too large, or that the real one lacks, and can choose the wrong order."], "structure": {"cell": {"a": 3.703, "c": 7.572}, "sites": [["Cr", "2a", 0, 0, 0], ["Fe", "2b", 0, 0, 0.5], ["Fe", "2c", 0, 0.5, 0.25], ["Ir", "2d", 0, 0.5, 0.75]], "relaxed_in": "r²SCAN", "starting_structure": "a calculated one from the Alexandria database"}, "values": {"sites": {"Ir": {"isomer_shift_mm_per_s": 1.16, "quadrupole_splitting_mm_per_s": 0.9, "Vzz_1e21_V_per_m2": 5.81, "asymmetry": 0, "Vzz_axis": "along c", "contact_hyperfine_field_T": null}}}, "ground_state": {"method": "r²SCAN", "program": "dft", "energy_above_hull_meV_per_atom": 62, "magnetic_order": "ferrimagnetic"}, "notes_on_the_results": {"notes": ["The parameters are for atoms at rest. Velocities are for the γ ray of 73 keV. The splitting has the sign of eQVzz, for the ground level's tabulated quadrupole moment Q of +751 mb (Stone, IAEA, INDC(NDS)-0833, 2021).", "At Ir the calculation gives a contact hyperfine field of −10.9 T, counted as positive along the crystal's net spin moment.", "By Löwdin's projections in the DFT code, Ir's d orbitals hold 8.12 electrons, and dxy + dx²−y² − (dxz + dyz)/2 − dz² is +0.05, with z along the axis of Vzz. These counts move charge from anions to cations, so they compare only between sites with like neighbours, and to about 0.03 electron. A positive imbalance makes Vzz more positive, but uneven p orbitals, which aren't counted, often outweigh it.", "The isomer shift is against Ir metal, from the density at the nucleus by a straight line that is fitted to the measured shifts of 7 sites. So few sites make the known error itself unsure, and five of them are complex ions, which we calculated in salts of our own choice."]}, "run_times": {"this_property": ["r²SCAN single point with electric field gradients (4 atoms, 21,296 k-points, spin-polarised): 83 s on 16 vCPUs (Intel Xeon).", "r²SCAN single point with electric field gradients on a coarser k-mesh as a check (4 atoms, 7,776 k-points, spin-polarised): 1.9 min on 4 vCPUs (Intel Xeon).", "r²SCAN single point (4 atoms, 3,888 k-points, spin-polarised): 92 s on 4 vCPUs (AMD EPYC).", "Together these used 36 vCPU-minutes."]}}